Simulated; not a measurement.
{"formula": "Mg2FeO4", "space_group": "Cmmm", "property": "electronic permittivity and Born charges", "method": {"name": "HSE06 perturbation theory, with the ions held, on the structure from r²SCAN+U (U = 2.5 eV on Fe), in its magnetic order", "program": "dft", "known_error": "In our tests of HSE06 on 15 magnetic insulators, beside four in which it gave no value or didn't finish, the electronic permittivity was typically 6% from the measured one, and no crystal's mean error was much over 10%, except in two compounds of Eu, whose values were 20 and 51% too high."}, "notes": ["The indices and the reflectance, at normal incidence, hold well below the gap and above the vibrations, and the polarisability is by Clausius and Mossotti's relation. A single permittivity is a mean over directions, and the single index and the reflectance follow from the mean electronic permittivity. The principal indices are listed lowest first, and the birefringence is their spread.", "Tensors have x along a and y in the plane of a and b, and a Born tensor is that of the atom at its site's listed position, with a row for each direction of the field. An element's sites are numbered in the structure's order.", "The structure's stability wasn't tested in HSE06.", "The remaining notes are on the crystal's structure and ground state.", "In our tests on oxides, the gap in r²SCAN with a U missed measured ones by 0.5 eV on average, and was about as often too wide as too narrow.", "r²SCAN+U can choose the wrong magnetic order, or give one to a crystal that really has none."], "structure": {"cell": {"a": 5.966, "b": 8.188, "c": 2.919}, "sites": [["Mg", "4e", 0.25, 0.25, 0], ["Fe", "2c", 0.5, 0, 0.5], ["O", "4g", 0.2914, 0, 0], ["O", "4j", 0, 0.2725, 0.5]], "relaxed_in": "r²SCAN+U (U = 2.5 eV on Fe)", "starting_structure": "a calculated one from the Alexandria database"}, "values": {"electronic_permittivity": 4.33, "refractive_index": 2.08, "principal_refractive_indices": [1.781, 1.963, 2.444], "birefringence": 0.663, "reflectance_below_the_gap": 0.123, "electronic_polarisability_Å3_per_formula_unit": 8.95, "electronic_permittivity_tensor": [[3.17, 0, 0], [0, 3.85, 0], [0, 0, 5.97]], "born_charges_e": [{"site": "Mg", "mean": 1.97, "tensor": [[2.04, -0.89, 0], [-1.28, 1.94, 0], [0, 0, 1.92]]}, {"site": "Fe", "mean": 3.24, "tensor": [[1.35, 0, 0], [0, 3.14, 0], [0, 0, 5.22]]}, {"site": "O1", "mean": -1.82, "tensor": [[-1.3, 0, 0], [0, -1.17, 0], [0, 0, -2.99]]}, {"site": "O2", "mean": -1.77, "tensor": [[-1.41, 0, 0], [0, -2.34, 0], [0, 0, -1.54]]}]}, "ground_state": {"method": "r²SCAN+U", "program": "dft", "energy_above_hull_meV_per_atom": 65, "magnetic_order": "antiferromagnetic"}, "run_times": {"this_property": ["HSE06 single point (14 atoms, 36 k-points, spin-polarised): 55 s on 16 vCPUs (AMD EPYC).", "HSE06 DFPT permittivity and Born charges with their ground state (14 atoms, 36 k-points, further k-points of its own for the field's response, spin-polarised): 4.6 min on 16 vCPUs (Intel Xeon).", "Together these used 88 vCPU-minutes."]}}